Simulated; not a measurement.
{"formula": "Bi2O2(SeO3)", "space_group": "Aem2", "property": "relaxed structure and ground state", "method": {"name": "r²SCAN+D3", "program": "dft", "in_general": "The crystal is relaxed with density functional theory in a plane-wave PAW code, using r²SCAN+D3, with spin. That is r²SCAN, a meta-GGA functional, with the D3(BJ) correction for dispersion forces. DFT starts from a learned potential's guess (PET-MAD or PET-OMat) where that lies near the starting structure, and from the starting structure too where the guess goes far. A few collinear magnetic orders are tried wherever a moment survives, and the relaxation keeps the starting symmetry unless such an order lowers it. All this is at 0 K, for perfectly ordered crystals, without zero-point energy, spin–orbit coupling or a Hubbard U. D3 adds an attraction between pairs of atoms, whose strength goes by their elements and their numbers of neighbours. It is used with Becke–Johnson damping and without its three-body term. D4 has one, but its pair terms differ too, since they depend on charges and have other fitted numbers. In the binding between layers, chains or molecules, that difference outweighed the triples in about half of 38 crystals that we compared. For some elements the pairs' strength can change abruptly with the number of neighbours, which put steps of up to 75 meV per atom in the energies of their measured crystals as we scaled the cells. Such steps turned up with Cr, Mn, Fe, Co, Ni, Ge, Mo, Tc, Ru, Pd, In, Sn, W, Re, Tl and Pb, though seldom with some of them.", "caveats": ["Spin–orbit coupling, which is left out, may narrow this gap. In our tests on 266 insulators with bismuth, pooled over methods from PBE and r²SCAN to hybrids and G₀W₀, it took 0.45 eV off the gap in the median, and up to 1.7."]}, "structure": {"cell": {"a": 11.358, "b": 16.27, "c": 5.48}, "sites": [["Bi", "4c", 0.1195, 0.25, 0], ["Bi", "4c", 0.3781, 0.25, 0.4676], ["Bi", "8d", 0.1108, 0.0851, 0.4634], ["Se", "8d", 0.3597, 0.0857, 0.9533], ["O", "4a", 0, 0, 0.2494], ["O", "4c", 0.2044, 0.25, 0.3615], ["O", "8d", 0.0115, 0.1622, 0.1932], ["O", "8d", 0.2312, 0.0546, 0.0811], ["O", "8d", 0.302, 0.1563, 0.752], ["O", "8d", 0.4216, 0.1461, 0.1716]], "relaxed_in": "r²SCAN+D3", "starting_structure": "a measured one from the Crystallography Open Database", "before_relaxation": {"space_group": "Aem2", "cell": {"a": 11.425, "b": 16.244, "c": 5.487}, "sites": [["Bi", "4c", 0.1211, 0.25, 0], ["Bi", "4c", 0.3767, 0.25, 0.4642], ["Bi", "8d", 0.1106, 0.0854, 0.4611], ["Se", "8d", 0.3582, 0.0867, 0.9544], ["O", "4a", 0, 0, 0.2511], ["O", "4c", 0.2027, 0.25, 0.3631], ["O", "8d", 0.0123, 0.1619, 0.1891], ["O", "8d", 0.2312, 0.0565, 0.0801], ["O", "8d", 0.3046, 0.155, 0.7471], ["O", "8d", 0.4191, 0.1487, 0.1661]]}}, "values": {"volume_Å3_per_atom": 15.82, "density_g_per_cm3": 7.57, "formation_energy_eV_per_atom": -1.235, "band_gap_eV": 3.39, "least_direct_gap_eV": 3.39, "magnetic_order": "none"}, "measured": ["Measured at an unlisted temperature: a = 11.425 Å, b = 16.244 Å and c = 5.487 Å (Rademacher et al., Zeitschrift für Kristallographie - New Crystal Structures 216, 29, 2001; COD 8100904). The relaxed volume is 0.6% smaller. In the measured cell, the relaxed fractional coordinates put every atom within 0.06 Å of its measured place."], "notes_on_the_results": {"notes": ["Relaxed Bi₂O₂(SeO₃): space group Aem2, 32 atoms in the primitive cell, 15.82 Å³ per atom, 7.57 g/cm³", "Neighbours: Bi1 has 7 O (3 at 2.16 to 2.20 and 4 at 2.66 to 2.91 Å) [BiO₃ trigonal pyramid; 2 more O at 3.45 Å]. Bi2 has 5 O (1 at 2.06, 2 at 2.35 and 2 at 2.39 Å). Bi3 has 8 O at 2.21 to 2.94 Å. Se has 3 O (2 at 1.70 and 1 at 1.72 Å) [SeO₃ trigonal pyramid]. O1 has 4 Bi (2 at 2.21 and 2 at 2.44 Å). O2 has 4 Bi (1 at 2.06, 1 at 2.20 and 2 at 2.94 Å, the nearest two 132° apart). O3 has 4 Bi (3 at 2.16 to 2.26 and 1 at 2.66 Å). O4 has 1 Se at 1.70 Å and 2 Bi at 2.55 and 2.73 Å. O5 has 1 Se at 1.72 Å and 3 Bi (1 at 2.35, 1 at 2.91 and 1 at 2.93 Å). O6 has 1 Se at 1.70 Å and 1 Bi at 2.39 Å (Se–O–Bi 143°). The shortest Bi–Bi distance is 3.70 Å.", "The strongest bonds, judged by their lengths, form layers, and the shortest contact between those is Bi–O at 3.05 Å.", "Formation energy: −1.235 eV per atom, from rhombohedral Bi (space group R-3m), trigonal Se (space group P3_121) and O₂ molecules.", "Magnetism: no moments survive from a start with parallel spins.", "Band gap (r²SCAN+D3): 3.39 eV, direct, at the zone-boundary point k = (0.5, 1, 0). Spin–orbit coupling, which is left out, may narrow this gap. In our tests on 266 insulators with bismuth, pooled over methods from PBE and r²SCAN to hybrids and G₀W₀, it took 0.45 eV off the gap in the median, and up to 1.7. Here k is in the reciprocal axes of the conventional cell."]}, "run_times": {"this_calculation": ["The learned potential PET-MAD, first guess at the structure, which DFT may not use (32 atoms): 16 s on 4 vCPUs (AMD EPYC).", "r²SCAN+D3 single point (32 atoms, 16 k-points, spin-polarised): 52 s on 4 vCPUs (AMD EPYC).", "r²SCAN+D3 relaxation, 2 runs (32 atoms): 21 s (16 k-points, 10 steps) and 44 s (96 k-points, 2 steps) on 16 vCPUs.", "r²SCAN+D3 single point with band energies, 3 runs (32 atoms, 24 k-points): from 42 s (bands at 10 k-points) to 86 s (bands at 33 k-points) on 16 vCPUs (Intel Xeon), summing to 3.0 min.", "s-dftd3, D3 dispersion energies at several volumes (32 atoms): 2 s on 4 vCPUs (AMD EPYC).", "Together these used 70 vCPU-minutes."]}}